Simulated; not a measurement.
{"formula": "YIrSn", "space_group": "Pnma", "property": "surface energy and work function", "of": {"face": "(1 0 0)", "termination": "Y, with Sn at 1.02 Å beneath it as cut"}, "method": {"name": "r²SCAN on a slab", "program": "dft", "known_error": "In our r²SCAN tests, work functions were 0.2 eV too low on average and up to 0.7 (37 faces of 16 crystals), and five elements' mean surface energies within 21% of measurement; compounds' are untested."}, "notes": ["The surface stress is rough: in our test on one face of a metal, it went from 0.8 to 1.9 N/m with the mesh and the thickness.", "The cut breaks 16.5 Y–Sn (3.23 to 3.25 Å), 11.0 Y–Ir (3.13 Å), 5.5 Ir–Sn (2.77 Å) and 5.5 Y–Y (3.63 Å) bonds per nm², for the two new faces together.", "The slab is bare and stoichiometric. A learned potential (PET-OMat) chose its cut and starting positions, from which r²SCAN relaxed it. A reconstruction may have been missed, and no other thickness was tried.", "The values leave out spin–orbit coupling."], "structure": {"cell": {"a": 6.998, "b": 4.549, "c": 7.995}, "sites": [["Y", "4c", 0.0204, 0.25, 0.1888], ["Ir", "4c", 0.2705, 0.25, 0.8973], ["Sn", "4c", 0.1654, 0.25, 0.5739]], "relaxed_in": "r²SCAN", "starting_structure": "a calculated one from the Materials Project", "slab": {"atoms": 24, "thickness_A": 14.0, "surface_cell": {"a": 4.55, "b": 8.0, "gamma": 90.0}}}, "values": {"surface_energy_J_per_m2": 1.33, "work_function_eV": 2.84, "tensile_surface_stress_averaged_over_directions_N_per_m": 1.4, "outer_atoms_move_out_from_slab_middle_A": {"Y": -0.31}}, "ground_state": {"method": "r²SCAN", "program": "dft", "energy_above_hull_meV_per_atom": 0, "magnetic_order": "none"}, "run_times": {"this_property": ["The learned potential PET-OMat, first guess at the structure, which DFT may not use (12 atoms): 8 s on 4 vCPUs (AMD EPYC).", "The learned potential PET-OMat, screening and relaxations of candidate slabs, 3 runs (at most 112 atoms): from 41 s (1 face) to 3.6 min (13 faces) on 16 vCPUs (AMD EPYC), summing to 5.0 min.", "r²SCAN relaxation in a fixed cell, 3 runs (cell with vacuum): from 29 s (24 atoms, 40 k-points, 5 steps) to 74 s (48 atoms, 20 k-points, 5 steps) on 16 vCPUs (AMD EPYC), summing to 2.7 min.", "r²SCAN single point, 6 runs: from 21 s (12 atoms, 864 k-points) to 48 s (48 atoms, 35 k-points, cell with vacuum) on 16 vCPUs (AMD EPYC), summing to 3.3 min.", "Together these used 2.9 vCPU-hours.", "These runs were for 3 cuts of its faces together."]}}